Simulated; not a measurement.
{"formula": "Ba2YAuO6", "space_group": "Fm-3m", "property": "effective masses", "method": {"name": "r²SCAN without spin–orbit coupling or phonons, as the bare bands' conductivity masses, averaged over each edge's carriers at 300 K", "program": "The DFT code and BoltzTraP2 26.3.1"}, "notes": ["The distance to the next band is the least at one k-point, among the states within 0.1 eV of the edge.", "Spin–orbit coupling on its heavy atoms can change the masses markedly.", "The remaining notes are on the crystal's structure and ground state.", "In our tests on compounds of Rh, Ir, Pd, Pt or Au with oxygen or a halogen, the gap in r²SCAN was typically 30 to 50% narrower than HSE06's, which may itself be too wide."], "caution": "Some of these results are doubtful; see the notes after them.", "values": {"electron_mass_mₑ": 0.56, "electron_density_of_states_mass_mₑ": 4.7, "effective_density_of_conduction_states_at_300_K_per_cm3": 2.5e+20, "conduction_bottom_at": "X", "distance_to_the_next_conduction_band_eV": 0.0, "hole_mass_mₑ": 4.7, "hole_density_of_states_mass_mₑ": 14, "effective_density_of_valence_states_at_300_K_per_cm3": 1.3e+21, "valence_top_at": "X", "distance_to_the_next_valence_band_eV": 0.0}, "structure": {"cell": {"a": 8.388}, "sites": [["Ba", "8c", 0.25, 0.25, 0.25], ["Y", "4a", 0, 0, 0], ["Au", "4b", 0.5, 0.5, 0.5], ["O", "24e", 0.2622, 0, 0]], "relaxed_in": "r²SCAN", "starting_structure": "a calculated one from the Open Quantum Materials Database"}, "ground_state": {"method": "r²SCAN", "program": "dft", "energy_above_hull_meV_per_atom": 0, "magnetic_order": "none"}, "notes_on_the_results": {"notes": ["Two bands meet at the valence top.", "With spin–orbit coupling the conduction bottom is at Γ, so the electrons' masses may differ from these."], "on_the_method": {"known_error": "We have no test on bands as narrow as its holes', whose masses depend strongly on the functional, and whose real carriers often hop as small polarons."}}, "run_times": {"this_property": ["r²SCAN single point with band energies, 3 runs (10 atoms, 4×4×4 k-mesh): from 7 s (bands at 20 k-points) to 21 s (bands at 116 k-points) on 4 vCPUs (AMD EPYC), summing to 35 s.", "r²SCAN single point with band energies, 4 runs (10 atoms, 4×4×4 k-mesh): from 11 s (bands at 320 k-points) to 18 s (bands at 244 k-points) on 16 vCPUs (AMD EPYC), summing to 55 s.", "BoltzTraP2, band interpolation and Boltzmann transport (10 atoms, 8 bands, 591 irreducible k-points): 17 s on 4 vCPUs (AMD EPYC).", "Together these used 18 vCPU-minutes."]}}